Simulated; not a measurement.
{"formula": "Sc4SiC2S", "space_group": "P-6m2", "property": "orbital make-up of the electronic states", "method": {"name": "r²SCAN, with Löwdin's projections of the states", "program": "our DFT code", "known_error": "In our tests on 61 crystals, our DFT code and VASP agreed within 0.05 eV on a centre and 1 point on a share nine times in ten, but another choice of orbitals often changes a share by 10 to 60% of itself, and typically moves a centre by 0.1 eV, or by 0.3 for an early metal's d and 0.7 for a metal's p."}, "notes": ["Our DFT code projects the states on free atoms' orbitals, made orthogonal by Löwdin's method, and our own script averages over energy, so counts and shares are approximate.", "A shell's centre is the mean energy of the middle 80% of its filled states, over all its element's atoms, and its marks are the means around their 10% and 90% points. Its count includes its share of the bonds, so a formally empty shell has one too.", "Energies are from the Fermi level, and states are counted down to −17 eV. A shell may have gaps between its marks, so its centre is a mean and needn't be a level. Weight in a distant band can pull a mark far out, and the centre too.", "Densities of states are of both spins, and are converged to about 5%, except beside narrow peaks and in dips. Those at the Fermi level are averaged over about 0.1 eV, so beside a steep edge they take in its tail.", "The rest of the states lies in shells that aren't named, such as most elements' outer s, or in no orbital, as between the atoms. Most metals' empty p shells aren't projected on, so their neighbours' counts and shares take in part of that weight.", "The d shell of Sc is wide enough to take in part of the neighbours' states, so its weight in the filled states and at the Fermi level can be too high."], "values": {"filled_shells": {"Sc 3d": {"electrons_per_atom": 1.7, "centre_eV": -2.34, "lower_mark_eV": null, "upper_mark_eV": -0.8}, "Si 3p": {"electrons_per_atom": 3.0, "centre_eV": -1.79, "lower_mark_eV": -4.5, "upper_mark_eV": -0.6}, "C 2p": {"electrons_per_atom": 3.5, "centre_eV": -1.61, "lower_mark_eV": -2.9, "upper_mark_eV": -0.8}, "S 3p": {"electrons_per_atom": 4.8, "centre_eV": -3.72, "lower_mark_eV": -5.2, "upper_mark_eV": -1.9}}, "states_at_the_fermi_level_per_eV_per_atom": 0.086, "mean_states_per_eV_per_atom_in_ranges_from_the_fermi_level": {"−1.5 to 0 eV": 0.72, "−0.3 to 0 eV": 0.084, "0 to 0.3 eV": 0.1, "0 to 1.5 eV": 0.24}, "shares_at_the_fermi_level_percent": {"Si 3p": 50, "Sc 3d": 38, "C 2p": 3, "the rest": 8}, "states_at_the_fermi_level_per_eV_per_atom_of_its_element": {"Sc 3d": 0.066, "Si 3p": 0.35, "C 2p": 0.009, "S 3p": 0.003}}, "structure": {"cell": {"a": 3.379, "c": 12.912}, "sites": [["Sc", "2g", 0, 0, 0.3626], ["Sc", "2h", "1/3", "2/3", 0.1723], ["Si", "1a", 0, 0, 0], ["C", "2i", "2/3", "1/3", 0.2667], ["S", "1d", "1/3", "2/3", 0.5]], "relaxed_in": "r²SCAN", "starting_structure": "a calculated one from the Open Quantum Materials Database"}, "ground_state": {"method": "r²SCAN", "program": "our DFT code", "energy_above_hull_meV_per_atom": 71, "magnetic_order": "none"}, "notes_on_the_results": {"notes": ["Part of Sc 3d lies far down, among the s bands, which pull its lower mark down to −7.8 eV, so that isn't given as a value.", "Within 1.5 eV of the Fermi level the density of states, per eV and atom and averaged over about 0.1 eV, is highest (1.59) at −1.00 eV. It stays above half of that from −1.53 to −0.78 eV, which reaches beyond those 1.5 eV. Within 1.5 eV of the Fermi level it is lowest (0.084) at −0.15 eV."]}, "run_times": {"this_property": ["Our DFT code, r²SCAN single point with density of states (8 atoms, 432 k-points, 2,420-point k-mesh for the density of states): 39 s on 4 vCPUs (AMD EPYC)."]}}